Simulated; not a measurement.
{"formula": "Sr2Au4GaSi3", "space_group": "P-4m2", "property": "surface energy and work function", "of": {"face": "(1 0 0)", "terminations": ["SrAu2Si2, with SrAu2GaSi at 2.20 Å beneath it as cut", "SrAu2GaSi, with SrAu2Si2 at 2.20 Å beneath it as cut"]}, "method": {"name": "r²SCAN on a slab", "program": "dft", "known_error": "In our r²SCAN tests, work functions were 0.2 eV too low on average and up to 0.7 (37 faces of 16 crystals), and five elements' mean surface energies within 21% of measurement; compounds' are untested."}, "notes": ["The surface stress is rough: in our test on one face of a metal, it went from 0.8 to 1.9 N/m with the mesh and the thickness.", "The cut breaks 13.1 Sr–Au (3.36 to 3.39 Å), 10.9 Sr–Si (3.35 to 3.43 Å), 6.5 Au–Si (2.58 to 2.60 Å), 4.4 Au–Au (3.11 Å), 2.2 Au–Ga (2.60 Å) and 2.2 Sr–Ga (3.43 Å) bonds per nm², besides 4.4 Ga–Si (3.11 Å) contacts, for the two new faces together.", "The slab's two sides differ, so its energy and stress are their means, and any pair of numbers is in the order of the terminations.", "The slab is bare and stoichiometric. A learned potential (PET-OMat) chose its cut and starting positions, from which r²SCAN relaxed it, with its middle held. A reconstruction may have been missed, and no other thickness was tried.", "The values leave out spin–orbit coupling."], "values": {"mean_surface_energy_J_per_m2": 0.9, "work_function_eV": [3.94, 3.92], "mean_tensile_surface_stress_averaged_over_directions_N_per_m": 1.7, "outer_atoms_move_out_from_slab_middle_A": [{"Sr": 0.04, "Au": -0.07, "Si": {"least": -0.03, "greatest": 0.09}}, {"Sr": 0.01, "Au": -0.12, "Ga": 0.15, "Si": 0.13}]}, "structure": {"cell": {"a": 4.402, "c": 10.432}, "sites": [["Sr", "2g", 0, 0.5, 0.2477], ["Au", "1a", 0, 0, 0], ["Au", "1b", 0.5, 0.5, 0], ["Au", "2g", 0, 0.5, 0.6322], ["Ga", "1c", 0.5, 0.5, 0.5], ["Si", "1d", 0, 0, 0.5], ["Si", "2g", 0, 0.5, 0.8707]], "relaxed_in": "r²SCAN", "starting_structure": "a calculated one from the Alexandria database", "slab": {"atoms": 30, "thickness_A": 13.2, "surface_cell": {"a": 4.4, "b": 10.43, "gamma": 90.0}}}, "ground_state": {"method": "r²SCAN", "program": "dft", "energy_above_hull_meV_per_atom": 13, "magnetic_order": "none"}, "run_times": {"this_property": ["The learned potential PET-OMat, first guess at the structure, which DFT may not use (10 atoms): 10 s on 4 vCPUs (AMD EPYC).", "The learned potential PET-OMat, screening and relaxations of candidate slabs, 3 runs (at most 112 atoms): from 32 s (1 face) to 5.3 min (13 faces) on 16 vCPUs, summing to 6.4 min.", "r²SCAN relaxation in a fixed cell, 4 runs (cell with vacuum): from 29 s (10 atoms, 81 k-points, 5 steps) to 2.5 min (40 atoms, 18 k-points, 7 steps) on 16 vCPUs (Intel Xeon), summing to 5.8 min.", "r²SCAN single point, 7 runs: from 12 s (10 atoms, 1,183 k-points) to 2.0 min (30 atoms, 78 k-points, cell with vacuum) on 16 vCPUs, summing to 7.8 min.", "r²SCAN single point (10 atoms, 169 k-points, cell with vacuum): 73 s on 4 vCPUs (Intel Xeon).", "Together these used 5.4 vCPU-hours.", "These runs were for 4 cuts of its faces together."]}}